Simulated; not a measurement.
{"formula": "VO2", "space_group": "C2/m", "property": "Bader charges", "method": {"name": "r²SCAN+U (U = 1 eV on V), with Bader's analysis of the density", "program": "our DFT code", "known_error": "In our tests on over 100 crystals, our DFT code's and VASP's mean charges of an element differed by 0.01 e in the median, and by about 0.3 e at most, in perchlorates, where our DFT code's match a calculation with all the electrons."}, "notes": ["A Bader charge is not an oxidation state: in a salt it's usually smaller, and in an alloy it also counts how the atoms share the space.", "Our own script averages the atoms' charges, and gives any maximum of the density on a bond between two like atoms of a non-metal or metalloid to those atoms.", "The remaining notes are on the crystal's structure and ground state.", "A real form can lie above another if it is made at high pressure or temperature. DFT can also misrank two forms, as r²SCAN puts rutile above anatase, and hcp Co above bcc.", "r²SCAN+U can choose the wrong magnetic order, or give one to a crystal that really has none.", "A U can give moments to a compound with one d electron that really has none, as it does the metal SrVO₃, and VO₂, whose ions really pair."], "caution": "The crystal's structure or ground state is in some doubt; see the notes after the results.", "values": {"mean_charges_e": {"V": 2.24, "O": -1.12}, "mean_basin_volumes_Å3": {"V": 6.9, "O": 11.4}}, "structure": {"cell": {"a": 8.878, "b": 5.993, "c": 4.458, "beta": 90.48}, "sites": [["V", "4g", 0, 0.2396, 0], ["V", "4i", 0.2582, 0, 0.4866], ["O", "4i", 0.0972, 0, 0.7979], ["O", "4i", 0.3956, 0, 0.1997], ["O", "8j", 0.149, 0.2561, 0.2984]], "relaxed_in": "r²SCAN+U (U = 1 eV on V)", "starting_structure": "a calculated one from the Materials Project"}, "ground_state": {"method": "r²SCAN+U", "program": "our DFT code", "energy_above_hull_meV_per_atom": 9, "magnetic_order": "ferromagnetic", "kind_of_order_is_decided_in_this_method": false}, "notes_on_the_results": {"notes": ["The remaining notes are on the crystal's structure and ground state.", "The crystal lies 9 meV per atom above another structure of this formula, one from our own calculations in space group P2_1/c.", "The magnetic order is undecided, since the lowest states are too close to rank with confidence.", "The gap depends on the order: in r²SCAN+U and on the same k-points, another state, with opposed spins and no net moment, has a gap that is 0.49 eV wider."]}, "run_times": {"this_property": ["Our DFT code, r²SCAN+U single point with Bader charges (12 atoms, 400 k-points, spin-polarised): 35 s on 16 vCPUs (AMD EPYC)."]}}